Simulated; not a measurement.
{"formula": "Ba2RhIr3Sn4", "space_group": "P-4m2", "property": "electric field gradients and quadrupole couplings", "method": {"name": "r²SCAN", "program": "our DFT code", "known_error": "These runs use's own PAW data, which differ from the ground state's."}, "notes": ["The gradients are for atoms at rest. Vzz is the tensor's principal value of largest size. A coupling is the size of eQVzz/h, for the isotope's tabulated quadrupole moment Q (Stone, IAEA, INDC(NDS)-0833, 2021). A site's number counts its element's sites in the structure's order.", "Spin–orbit coupling is left out, which can move the gradients at and beside Ir and Sn. In our tests it moved some heavy elements' by next to nothing, and Bi's in Bi₂Se₃ by over half."], "caution": "Some of these results are doubtful; see the notes after them.", "values": {"sites": {"Ba": {"Vzz_1e21_V_per_m2": 2.69, "asymmetry": 0.66, "isotope": "137Ba", "quadrupole_coupling_size_MHz": 15.4, "highest_NQR_line_MHz": 8.22}, "Rh": {"Vzz_1e21_V_per_m2": 1.45, "asymmetry": 0.0}, "Ir1": {"Vzz_1e21_V_per_m2": 7.75, "asymmetry": 0.0, "Vzz_axis": "along c", "isotope": "191Ir", "quadrupole_coupling_size_MHz": 153, "highest_NQR_line_MHz": 76.5}, "Ir2": {"Vzz_1e21_V_per_m2": -10.5, "asymmetry": 0.03, "Vzz_axis": "along c (towards a neighbouring Sn)", "isotope": "191Ir", "quadrupole_coupling_size_MHz": 208, "highest_NQR_line_MHz": 104}, "Sn1": {"Vzz_1e21_V_per_m2": -8.64, "asymmetry": 0.0}, "Sn2": {"Vzz_1e21_V_per_m2": -7.93, "asymmetry": 0.0}, "Sn3": {"Vzz_1e21_V_per_m2": -8.31, "asymmetry": 0.53}}}, "structure": {"cell": {"a": 4.628, "c": 10.881}, "sites": [["Ba", "2g", 0, 0.5, 0.2457], ["Rh", "1a", 0, 0, 0], ["Ir", "1b", 0.5, 0.5, 0], ["Ir", "2g", 0, 0.5, 0.6276], ["Sn", "1c", 0.5, 0.5, 0.5], ["Sn", "1d", 0, 0, 0.5], ["Sn", "2g", 0, 0.5, 0.8772]], "relaxed_in": "r²SCAN", "starting_structure": "a calculated one from the Alexandria database"}, "ground_state": {"method": "r²SCAN", "program": "our DFT code", "energy_above_hull_meV_per_atom": 6, "magnetic_order": "none"}, "repeats": [{"of": "a calculation of field gradients", "report": ["Electric field gradients at Ir, by VASP in r²SCAN, for the crystal at rest. Vzz is the tensor's principal value of largest size, in 10²¹ V/m², and η its asymmetry. C_Q is the size of eQVzz/h, for ¹⁹¹Ir, which has spin 3/2 and Q = +816 mb. Every atom is held where it was in our DFT code's calculation of the field gradients.", "Ir1: Vzz = +16.4 along c and η = 0, so ¹⁹¹Ir has C_Q = 323 MHz and its NQR line at 161 MHz.", "Ir2: Vzz = −12.4 along c (towards a neighbouring Sn) and η = 0.02, so ¹⁹¹Ir has C_Q = 244 MHz and its NQR line at 122 MHz.", "Of these sites Ir1 counts, since its gradient is the largest.", "Vzz at other sites: Ba +2.69, Rh +2.31, Sn1 −8.12, Sn2 −7.48, Sn3 −7.12.", "Spin–orbit coupling is left out, which can move the gradients at and beside Ir and Sn.", "The number of sites follows from the structure, which the repeat holds, so it isn't checked.", "In our repeats of about 150 crystals, VASP's gradients of over 10²¹ V/m² at Os to Hg differed in size from those of our DFT code by a median 19%, and were the larger four times in five."]}], "notes_on_the_results": {"notes": ["By Löwdin's projections in our DFT code, Ir1's d orbitals hold 8.19 electrons, and dxy + dx²−y² − (dxz + dyz)/2 − dz² is −0.23, with z along the axis of Vzz; Ir2's d orbitals hold 8.26 electrons, and dxy + dx²−y² − (dxz + dyz)/2 − dz² is −0.01, with z along the axis of Vzz. These counts move charge from anions to cations, so they compare only between sites with like neighbours, and to about 0.03 electron. A positive imbalance makes Vzz more positive, but uneven p orbitals, which aren't counted, often outweigh it.", "The gradient at Ir1 and Ir2 is less sure than the known error says.", "At Ba, Rh, Sn1, Sn2 and Sn3, a coarser mesh of k-points may change the gradient by up to a quarter, or by 0.04 × 10²¹ V/m² where it is small."]}, "run_times": {"this_property": ["Our DFT code, r²SCAN single point with electric field gradients (10 atoms, 1,620 k-points): 2.9 min on 4 vCPUs (Intel Xeon).", "Our DFT code, r²SCAN single point with electric field gradients on a coarser k-mesh as a check (10 atoms, 784 k-points): 35 s on 4 vCPUs (Intel Xeon).", "Our DFT code, r²SCAN single point (10 atoms, 384 k-points): 43 s on 4 vCPUs (AMD EPYC).", "Together these used 17 vCPU-minutes."]}}